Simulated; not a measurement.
{"series": "Core levels of the products of the adsorption of SiH3(NMe2) on Si(100)", "what_changes": "how the surface is ended", "about": "These values are gathered from the members' own records, and the series may have further members that aren't given here. A pair of members is compared in the methods that have both. The methods disagree on it if two put it in opposite orders, each by more than any stated margin, and it's otherwise too close to tell if one is within that margin. Signs are counted likewise. A percentage is null where the mean size is within the margin. Agreement between methods doesn't show that they're right.", "quantities": [{"quantity": "Si 2p3/2 binding energy from the clean face's vacuum level, in eV", "methods_and_checks": ["Plane-wave PAW DFT in VASP 6.6.1, as the difference of total energies with and without a core hole, corrected on a surface for the hole's periodic images. Each functional takes the same structure, which r²SCAN+rVV10 in our DFT code relaxed, mostly from a learned potential's proposal. Each element's binding energies are tied to one measured line, so the functionals' agreement on their size shows little, and it's their changes between members that test them. The runs have a frozen core, and on our test molecules r²SCAN's 2p shifts of Al, Si, P and S were on average 6 to 7% larger than all-electron PySCF's, by up to 0.6 eV, and some metals' were off by as large a share or more. A small shift whose initial- and final-state parts nearly cancel can be off by a larger one. A member with unlike atoms of an element gives the sort that its note names. Unless the quantity names an element, that atom can be of another element from one member to the next, as the one that binds comes first. Outside metals each face has its own zero, its vacuum level, so a change of binding energy between faces includes that of their potentials, and spectra wouldn't show it as it stands. Members can differ in their site and coverage, and their own records have the known errors."], "members": [{"member": "bare Si(100), with buckled dimers (p(2×2))", "note": "2p3/2 of Si in SiH3, bonded to 3 H, and to Si of the surface; its sort is unchecked against measurements", "r²SCAN": 104.98, "HSE06": 104.98, "PBEsol": 104.96}, {"member": "Si(100)-(2×1), with one F on each dimer atom", "note": "2p3/2 of Si in C2H8NSi, bonded to 2 H and N, and to F of the surface; its sort is unchecked against measurements", "r²SCAN": 107.34, "HSE06": 107.42, "PBEsol": 107.19}], "agreement": {"margin": 0.1, "all methods": {"on_each_member's_sign": {"agree": 2, "disagree": 0}, "on_each_pair's_order": {"agree": 1, "disagree": 0}}, "HSE06 against r²SCAN": {"on_each_member's_sign": {"agree": 2, "disagree": 0}, "on_each_pair's_order": {"agree": 1, "disagree": 0}, "mean_difference": 0.04, "mean_absolute_difference_as_percent_of_the_mean_size": 0.0, "mean_absolute_difference_in_changes_between_members_as_percent_of_their_mean_size": 3.4}, "PBEsol against r²SCAN": {"on_each_member's_sign": {"agree": 2, "disagree": 0}, "on_each_pair's_order": {"agree": 1, "disagree": 0}, "mean_difference": -0.085, "mean_absolute_difference_as_percent_of_the_mean_size": 0.1, "mean_absolute_difference_in_changes_between_members_as_percent_of_their_mean_size": 5.5}}}, {"quantity": "shift from free SiH3(NMe2)'s Si bonded to 3 H and N, in eV", "methods_and_checks": ["Plane-wave PAW DFT in VASP 6.6.1, as the difference of total energies with and without a core hole, corrected on a surface for the hole's periodic images. Each functional takes the same structure, which r²SCAN+rVV10 in our DFT code relaxed, mostly from a learned potential's proposal. Each element's binding energies are tied to one measured line, so the functionals' agreement on their size shows little, and it's their changes between members that test them. The runs have a frozen core, and on our test molecules r²SCAN's 2p shifts of Al, Si, P and S were on average 6 to 7% larger than all-electron PySCF's, by up to 0.6 eV, and some metals' were off by as large a share or more. A small shift whose initial- and final-state parts nearly cancel can be off by a larger one. A member with unlike atoms of an element gives the sort that its note names. Unless the quantity names an element, that atom can be of another element from one member to the next, as the one that binds comes first. Outside metals each face has its own zero, its vacuum level, so a change of binding energy between faces includes that of their potentials, and spectra wouldn't show it as it stands. Members can differ in their site and coverage, and their own records have the known errors."], "members": [{"member": "bare Si(100), with buckled dimers (p(2×2))", "note": "2p3/2 of Si in SiH3, bonded to 3 H, and to Si of the surface; counted from free SiH3(NMe2)'s Si bonded to 3 H and N; its sort is unchecked against measurements", "r²SCAN": -1.73, "HSE06": -1.75, "PBEsol": -1.72}, {"member": "Si(100)-(2×1), with one F on each dimer atom", "note": "2p3/2 of Si in C2H8NSi, bonded to 2 H and N, and to F of the surface; counted from free SiH3(NMe2)'s Si bonded to 3 H and N; its sort is unchecked against measurements", "r²SCAN": 0.63, "HSE06": 0.7, "PBEsol": 0.51}], "agreement": {"margin": 0.1, "all methods": {"on_each_member's_sign": {"agree": 2, "disagree": 0}, "on_each_pair's_order": {"agree": 1, "disagree": 0}}, "HSE06 against r²SCAN": {"on_each_member's_sign": {"agree": 2, "disagree": 0}, "on_each_pair's_order": {"agree": 1, "disagree": 0}, "mean_difference": 0.025, "mean_absolute_difference_as_percent_of_the_mean_size": 3.8, "mean_absolute_difference_in_changes_between_members_as_percent_of_their_mean_size": 3.8}, "PBEsol against r²SCAN": {"on_each_member's_sign": {"agree": 2, "disagree": 0}, "on_each_pair's_order": {"agree": 1, "disagree": 0}, "mean_difference": -0.055, "mean_absolute_difference_as_percent_of_the_mean_size": 5.5, "mean_absolute_difference_in_changes_between_members_as_percent_of_their_mean_size": 5.5}}}, {"quantity": "N 1s binding energy from the clean face's vacuum level, in eV", "methods_and_checks": ["Plane-wave PAW DFT in VASP 6.6.1, as the difference of total energies with and without a core hole, corrected on a surface for the hole's periodic images. Each functional takes the same structure, which r²SCAN+rVV10 in our DFT code relaxed, mostly from a learned potential's proposal. Each element's binding energies are tied to one measured line, so the functionals' agreement on their size shows little, and it's their changes between members that test them. The runs have a frozen core, and on our test molecules r²SCAN's 2p shifts of Al, Si, P and S were on average 6 to 7% larger than all-electron PySCF's, by up to 0.6 eV, and some metals' were off by as large a share or more. A small shift whose initial- and final-state parts nearly cancel can be off by a larger one. A member with unlike atoms of an element gives the sort that its note names. Unless the quantity names an element, that atom can be of another element from one member to the next, as the one that binds comes first. Outside metals each face has its own zero, its vacuum level, so a change of binding energy between faces includes that of their potentials, and spectra wouldn't show it as it stands. Members can differ in their site and coverage, and their own records have the known errors."], "members": [{"member": "bare Si(100), with buckled dimers (p(2×2))", "note": "1s of N in C2H6N, bonded to 2 C, and to Si of the surface; its sort is unchecked against measurements", "r²SCAN": 403.24, "HSE06": 403.22, "PBEsol": 403.32}, {"member": "Si(100)-(2×1), with one F on each dimer atom", "note": "1s of N in C2H8NSi, bonded to 2 C and Si; its sort is unchecked against measurements", "r²SCAN": 404.36, "HSE06": 404.42, "PBEsol": 404.49}], "agreement": {"margin": 0.1, "all methods": {"on_each_member's_sign": {"agree": 2, "disagree": 0}, "on_each_pair's_order": {"agree": 1, "disagree": 0}}, "HSE06 against r²SCAN": {"on_each_member's_sign": {"agree": 2, "disagree": 0}, "on_each_pair's_order": {"agree": 1, "disagree": 0}, "mean_difference": 0.02, "mean_absolute_difference_as_percent_of_the_mean_size": 0.0, "mean_absolute_difference_in_changes_between_members_as_percent_of_their_mean_size": 7.1}, "PBEsol against r²SCAN": {"on_each_member's_sign": {"agree": 2, "disagree": 0}, "on_each_pair's_order": {"agree": 1, "disagree": 0}, "mean_difference": 0.105, "mean_absolute_difference_as_percent_of_the_mean_size": 0.0, "mean_absolute_difference_in_changes_between_members_as_percent_of_their_mean_size": 4.5}}}, {"quantity": "shift from free SiH3(NMe2)'s N bonded to 2 C and Si, in eV", "methods_and_checks": ["Plane-wave PAW DFT in VASP 6.6.1, as the difference of total energies with and without a core hole, corrected on a surface for the hole's periodic images. Each functional takes the same structure, which r²SCAN+rVV10 in our DFT code relaxed, mostly from a learned potential's proposal. Each element's binding energies are tied to one measured line, so the functionals' agreement on their size shows little, and it's their changes between members that test them. The runs have a frozen core, and on our test molecules r²SCAN's 2p shifts of Al, Si, P and S were on average 6 to 7% larger than all-electron PySCF's, by up to 0.6 eV, and some metals' were off by as large a share or more. A small shift whose initial- and final-state parts nearly cancel can be off by a larger one. A member with unlike atoms of an element gives the sort that its note names. Unless the quantity names an element, that atom can be of another element from one member to the next, as the one that binds comes first. Outside metals each face has its own zero, its vacuum level, so a change of binding energy between faces includes that of their potentials, and spectra wouldn't show it as it stands. Members can differ in their site and coverage, and their own records have the known errors."], "members": [{"member": "bare Si(100), with buckled dimers (p(2×2))", "note": "1s of N in C2H6N, bonded to 2 C, and to Si of the surface; counted from free SiH3(NMe2)'s N bonded to 2 C and Si; its sort is unchecked against measurements", "r²SCAN": -1.1, "HSE06": -1.15, "PBEsol": -1.18}, {"member": "Si(100)-(2×1), with one F on each dimer atom", "note": "1s of N in C2H8NSi, bonded to 2 C and Si; counted from free SiH3(NMe2)'s N bonded to 2 C and Si; its sort is unchecked against measurements", "r²SCAN": 0.02, "HSE06": 0.05, "PBEsol": -0.02}], "agreement": {"margin": 0.1, "all methods": {"on_each_member's_sign": {"agree": 1, "disagree": 0, "too_close_to_tell": 1}, "on_each_pair's_order": {"agree": 1, "disagree": 0}}, "HSE06 against r²SCAN": {"on_each_member's_sign": {"agree": 1, "disagree": 0, "too_close_to_tell": 1}, "on_each_pair's_order": {"agree": 1, "disagree": 0}, "mean_difference": -0.01, "mean_absolute_difference_as_percent_of_the_mean_size": 7.1, "mean_absolute_difference_in_changes_between_members_as_percent_of_their_mean_size": 7.1}, "PBEsol against r²SCAN": {"on_each_member's_sign": {"agree": 1, "disagree": 0, "too_close_to_tell": 1}, "on_each_pair's_order": {"agree": 1, "disagree": 0}, "mean_difference": -0.06, "mean_absolute_difference_as_percent_of_the_mean_size": 10.7, "mean_absolute_difference_in_changes_between_members_as_percent_of_their_mean_size": 3.6}}}, {"quantity": "C 1s binding energy from the clean face's vacuum level, in eV", "methods_and_checks": ["Plane-wave PAW DFT in VASP 6.6.1, as the difference of total energies with and without a core hole, corrected on a surface for the hole's periodic images. Each functional takes the same structure, which r²SCAN+rVV10 in our DFT code relaxed, mostly from a learned potential's proposal. Each element's binding energies are tied to one measured line, so the functionals' agreement on their size shows little, and it's their changes between members that test them. The runs have a frozen core, and on our test molecules r²SCAN's 2p shifts of Al, Si, P and S were on average 6 to 7% larger than all-electron PySCF's, by up to 0.6 eV, and some metals' were off by as large a share or more. A small shift whose initial- and final-state parts nearly cancel can be off by a larger one. A member with unlike atoms of an element gives the sort that its note names. Unless the quantity names an element, that atom can be of another element from one member to the next, as the one that binds comes first. Outside metals each face has its own zero, its vacuum level, so a change of binding energy between faces includes that of their potentials, and spectra wouldn't show it as it stands. Members can differ in their site and coverage, and their own records have the known errors."], "members": [{"member": "bare Si(100), with buckled dimers (p(2×2))", "note": "1s of C in C2H6N, bonded to 3 H and N; its sort is unchecked against measurements", "r²SCAN": 290.56, "HSE06": 290.53, "PBEsol": 290.47}, {"member": "Si(100)-(2×1), with one F on each dimer atom", "note": "1s of C in C2H8NSi, bonded to 3 H and N; its sort is unchecked against measurements", "r²SCAN": 291.41, "HSE06": 291.45, "PBEsol": 291.34}], "agreement": {"margin": 0.1, "all methods": {"on_each_member's_sign": {"agree": 2, "disagree": 0}, "on_each_pair's_order": {"agree": 1, "disagree": 0}}, "HSE06 against r²SCAN": {"on_each_member's_sign": {"agree": 2, "disagree": 0}, "on_each_pair's_order": {"agree": 1, "disagree": 0}, "mean_difference": 0.005, "mean_absolute_difference_as_percent_of_the_mean_size": 0.0, "mean_absolute_difference_in_changes_between_members_as_percent_of_their_mean_size": 8.2}, "PBEsol against r²SCAN": {"on_each_member's_sign": {"agree": 2, "disagree": 0}, "on_each_pair's_order": {"agree": 1, "disagree": 0}, "mean_difference": -0.08, "mean_absolute_difference_as_percent_of_the_mean_size": 0.0, "mean_absolute_difference_in_changes_between_members_as_percent_of_their_mean_size": 2.4}}}, {"quantity": "shift from free SiH3(NMe2)'s C bonded to 3 H and N, in eV", "methods_and_checks": ["Plane-wave PAW DFT in VASP 6.6.1, as the difference of total energies with and without a core hole, corrected on a surface for the hole's periodic images. Each functional takes the same structure, which r²SCAN+rVV10 in our DFT code relaxed, mostly from a learned potential's proposal. Each element's binding energies are tied to one measured line, so the functionals' agreement on their size shows little, and it's their changes between members that test them. The runs have a frozen core, and on our test molecules r²SCAN's 2p shifts of Al, Si, P and S were on average 6 to 7% larger than all-electron PySCF's, by up to 0.6 eV, and some metals' were off by as large a share or more. A small shift whose initial- and final-state parts nearly cancel can be off by a larger one. A member with unlike atoms of an element gives the sort that its note names. Unless the quantity names an element, that atom can be of another element from one member to the next, as the one that binds comes first. Outside metals each face has its own zero, its vacuum level, so a change of binding energy between faces includes that of their potentials, and spectra wouldn't show it as it stands. Members can differ in their site and coverage, and their own records have the known errors."], "members": [{"member": "bare Si(100), with buckled dimers (p(2×2))", "note": "1s of C in C2H6N, bonded to 3 H and N; counted from free SiH3(NMe2)'s C bonded to 3 H and N; its sort is unchecked against measurements", "r²SCAN": -0.98, "HSE06": -1.02, "PBEsol": -1.07}, {"member": "Si(100)-(2×1), with one F on each dimer atom", "note": "1s of C in C2H8NSi, bonded to 3 H and N; counted from free SiH3(NMe2)'s C bonded to 3 H and N; its sort is unchecked against measurements", "r²SCAN": -0.14, "HSE06": -0.11, "PBEsol": -0.19}], "agreement": {"margin": 0.1, "all methods": {"on_each_member's_sign": {"agree": 2, "disagree": 0}, "on_each_pair's_order": {"agree": 1, "disagree": 0}}, "HSE06 against r²SCAN": {"on_each_member's_sign": {"agree": 2, "disagree": 0}, "on_each_pair's_order": {"agree": 1, "disagree": 0}, "mean_difference": -0.005, "mean_absolute_difference_as_percent_of_the_mean_size": 6.3, "mean_absolute_difference_in_changes_between_members_as_percent_of_their_mean_size": 8.3}, "PBEsol against r²SCAN": {"on_each_member's_sign": {"agree": 2, "disagree": 0}, "on_each_pair's_order": {"agree": 1, "disagree": 0}, "mean_difference": -0.07, "mean_absolute_difference_as_percent_of_the_mean_size": 12.5, "mean_absolute_difference_in_changes_between_members_as_percent_of_their_mean_size": 4.8}}}, {"quantity": "shift from the substrate's own line, of a surface atom that the species has changed, in eV", "methods_and_checks": ["Plane-wave PAW DFT in VASP 6.6.1, as the difference of total energies with and without a core hole, corrected on a surface for the hole's periodic images. Each functional takes the same structure, which r²SCAN+rVV10 in our DFT code relaxed, mostly from a learned potential's proposal. Each element's binding energies are tied to one measured line, so the functionals' agreement on their size shows little, and it's their changes between members that test them. The runs have a frozen core, and on our test molecules r²SCAN's 2p shifts of Al, Si, P and S were on average 6 to 7% larger than all-electron PySCF's, by up to 0.6 eV, and some metals' were off by as large a share or more. A small shift whose initial- and final-state parts nearly cancel can be off by a larger one. A member with unlike atoms of an element gives the sort that its note names. Unless the quantity names an element, that atom can be of another element from one member to the next, as the one that binds comes first. Outside metals each face has its own zero, its vacuum level, so a change of binding energy between faces includes that of their potentials, and spectra wouldn't show it as it stands. Members can differ in their site and coverage, and their own records have the known errors."], "members": [{"member": "bare Si(100), with buckled dimers (p(2×2))", "note": "2p3/2 of surface Si bonded to 3 Si, and to N of the species; its sort is unchecked against measurements", "r²SCAN": 0.63, "HSE06": 0.64, "PBEsol": 0.56}, {"member": "Si(100)-(2×1), with one F on each dimer atom", "note": "2p3/2 of surface Si bonded to H and 3 Si; its sort is unchecked against measurements", "r²SCAN": 0.14, "HSE06": 0.12, "PBEsol": 0.09}], "agreement": {"margin": 0.1, "all methods": {"on_each_member's_sign": {"agree": 1, "disagree": 0, "too_close_to_tell": 1}, "on_each_pair's_order": {"agree": 1, "disagree": 0}}, "HSE06 against r²SCAN": {"on_each_member's_sign": {"agree": 2, "disagree": 0}, "on_each_pair's_order": {"agree": 1, "disagree": 0}, "mean_difference": -0.005, "mean_absolute_difference_as_percent_of_the_mean_size": 3.9, "mean_absolute_difference_in_changes_between_members_as_percent_of_their_mean_size": 6.1}, "PBEsol against r²SCAN": {"on_each_member's_sign": {"agree": 1, "disagree": 0, "too_close_to_tell": 1}, "on_each_pair's_order": {"agree": 1, "disagree": 0}, "mean_difference": -0.06, "mean_absolute_difference_as_percent_of_the_mean_size": 15.6, "mean_absolute_difference_in_changes_between_members_as_percent_of_their_mean_size": 4.1}}}]}